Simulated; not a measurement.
{"formula": "HfMn4Al", "space_group": "F-43m", "property": "orbital make-up of the electronic states", "method": {"name": "r²SCAN, with Löwdin's projections of the states", "program": "our DFT code", "known_error": "In our tests on 61 crystals, our DFT code and VASP agreed within 0.05 eV on a centre and 1 point on a share nine times in ten, but another choice of orbitals often changes a share by 10 to 60% of itself, and typically moves a centre by 0.1 eV, or by 0.3 for an early metal's d and 0.7 for a metal's p."}, "notes": ["Our DFT code projects the states on free atoms' orbitals, made orthogonal by Löwdin's method, and our own script averages over energy, so counts and shares are approximate.", "A shell's centre is the mean energy of the middle 80% of its filled states, over all its element's atoms, and its marks are the means around their 10% and 90% points. Its count includes its share of the bonds, so a formally empty shell has one too.", "Energies are from the Fermi level, and states are counted down to −12 eV, or −17 for Hf 5d and Al 3p. A shell may have gaps between its marks, so its centre is a mean and needn't be a level. Weight in a distant band can pull a mark far out, and the centre too.", "Densities of states are of both spins, and are converged to about 5%, except beside narrow peaks and in dips. Those at the Fermi level are averaged over about 0.1 eV, so beside a steep edge they take in its tail.", "The rest of the states lies in shells that aren't named, such as most elements' outer s, or in no orbital, as between the atoms. Most metals' empty p shells aren't projected on, so their neighbours' counts and shares take in part of that weight.", "These states are calculated without spin–orbit coupling, which would split Hf 5d.", "The remaining notes are on the crystal's structure and ground state.", "r²SCAN can give a metal moments that are too large, or that the real one lacks, and can choose the wrong order."], "caution": "The crystal's structure or ground state is in some doubt; see the notes after the results.", "structure": {"cell": {"a": 7.009}, "sites": [["Hf", "4a", 0, 0, 0], ["Mn", "16e", 0.6234, 0.6234, 0.6234], ["Al", "4c", 0.25, 0.25, 0.25]], "relaxed_in": "r²SCAN", "starting_structure": "a calculated one from the Alexandria database"}, "values": {"filled_shells": {"Hf 5d": {"electrons_per_atom": 3.3, "centre_eV": -2.24, "lower_mark_eV": -4.9, "upper_mark_eV": -0.5}, "Mn 3d": {"electrons_per_atom": 5.8, "centre_eV": -2.29, "lower_mark_eV": -4.0, "upper_mark_eV": -0.7}, "Al 3p": {"electrons_per_atom": 2.6, "centre_eV": -3.29, "lower_mark_eV": -5.6, "upper_mark_eV": -0.8}}, "states_at_the_fermi_level_per_eV_per_atom": 0.6, "mean_states_per_eV_per_atom_in_ranges_from_the_fermi_level": {"−1.5 to 0 eV": 1.09, "−0.3 to 0 eV": 0.62, "0 to 0.3 eV": 0.66, "0 to 1.5 eV": 0.8}, "shares_at_the_fermi_level_percent": {"Mn 3d": 66, "Hf 5d": 13, "Al 3p": 8, "the rest": 14}, "states_at_the_fermi_level_per_eV_per_atom_of_its_element": {"Hf 5d": 0.46, "Mn 3d": 0.59, "Al 3p": 0.28}}, "ground_state": {"method": "r²SCAN", "program": "our DFT code", "energy_above_hull_meV_per_atom": 76, "magnetic_order": "antiferromagnetic"}, "notes_on_the_results": {"notes": ["Within 1.5 eV of the Fermi level the density of states, per eV and atom and averaged over about 0.1 eV, is highest (2.04) at −1.35 eV. It stays above half of that from −1.93 to −0.73 eV, which reaches beyond those 1.5 eV. Within 1.5 eV of the Fermi level it is lowest (0.50) at +1.10 eV.", "The remaining notes are on the crystal's structure and ground state.", "In its magnetic order, a distortion strains the crystal by up to 1.0% and shifts atoms by up to 0.03 Å, which is averaged out in the structure that is given."]}, "run_times": {"this_property": ["Our DFT code, r²SCAN single point with density of states (12 atoms, 245 k-points, 1,690-point k-mesh for the density of states, spin-polarised): 45 s on 16 vCPUs (AMD EPYC)."]}}